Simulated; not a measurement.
{"formula": "ZrNi4Al3", "space_group": "R-3m", "property": "orbital make-up of the electronic states", "method": {"name": "r²SCAN, with Löwdin's projections of the states", "program": "our DFT code", "known_error": "In our tests on 61 crystals, our DFT code and VASP agreed within 0.05 eV on a centre and 1 point on a share nine times in ten, but another choice of orbitals often changes a share by 10 to 60% of itself, and typically moves a centre by 0.1 eV, or by 0.3 for an early metal's d and 0.7 for a metal's p."}, "notes": ["Our DFT code projects the states on free atoms' orbitals, made orthogonal by Löwdin's method, and our own script averages over energy, so counts and shares are approximate.", "A shell's centre is the mean energy of the middle 80% of its filled states, over all its element's atoms, and its marks are the means around their 10% and 90% points. Its count includes its share of the bonds, so a formally empty shell has one too.", "Energies are from the Fermi level, and states are counted down to −12 eV, or −17 for Zr 4d and Al 3p. A shell may have gaps between its marks, so its centre is a mean and needn't be a level. Weight in a distant band can pull a mark far out, and the centre too.", "Densities of states are of both spins, and are converged to about 5%, except beside narrow peaks and in dips. Those at the Fermi level are averaged over about 0.1 eV, so beside a steep edge they take in its tail.", "The rest of the states lies in shells that aren't named, such as most elements' outer s, or in no orbital, as between the atoms. Most metals' empty p shells aren't projected on, so their neighbours' counts and shares take in part of that weight."], "structure": {"cell": {"a": 4.031, "c": 22.461}, "sites": [["Zr", "3a", 0, 0, 0], ["Ni", "6c", 0, 0, 0.1294], ["Ni", "6c", 0, 0, 0.3961], ["Al", "3b", 0, 0, 0.5], ["Al", "6c", 0, 0, 0.2444]], "relaxed_in": "r²SCAN", "starting_structure": "a calculated one from the Alexandria database"}, "values": {"filled_shells": {"Zr 4d": {"electrons_per_atom": 3.1, "centre_eV": -2.36, "lower_mark_eV": -5.0, "upper_mark_eV": -0.3}, "Ni 3d": {"electrons_per_atom": 8.9, "centre_eV": -2.32, "lower_mark_eV": -3.8, "upper_mark_eV": -1.2}, "Al 3p": {"electrons_per_atom": 2.4, "centre_eV": -3.99, "lower_mark_eV": -7.7, "upper_mark_eV": -1.0}}, "states_at_the_fermi_level_per_eV_per_atom": 0.57, "mean_states_per_eV_per_atom_in_ranges_from_the_fermi_level": {"−1.5 to 0 eV": 0.64, "−0.3 to 0 eV": 0.46, "0 to 0.3 eV": 0.59, "0 to 1.5 eV": 0.41}, "shares_at_the_fermi_level_percent": {"Ni 3d": 48, "Zr 4d": 24, "Al 3p": 17, "the rest": 11}, "states_at_the_fermi_level_per_eV_per_atom_of_its_element": {"Zr 4d": 1.08, "Ni 3d": 0.54, "Al 3p": 0.27}}, "ground_state": {"method": "r²SCAN", "program": "our DFT code", "energy_above_hull_meV_per_atom": 65, "magnetic_order": "none"}, "notes_on_the_results": {"notes": ["Within 1.5 eV of the Fermi level the density of states, per eV and atom and averaged over about 0.1 eV, is highest (1.50) at the lower end of that range. Within 1.5 eV of the Fermi level it is lowest (0.23) at the upper end of that range."]}, "run_times": {"this_property": ["Our DFT code, r²SCAN single point with density of states (8 atoms, 10×10×10 k-mesh, 19×19×19 k-mesh for the density of states): 50 s on 16 vCPUs (Intel Xeon)."]}}